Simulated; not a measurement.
{"formula": "Rb4H4Te2O10·10H2O", "space_group": "P-1", "property": "elastic stiffness", "method": {"name": "r²SCAN, from the stresses under strains of about 1% with the atoms relaxed, at 0 K", "program": "dft", "known_error": "In our tests of r²SCAN on semiconductors and insulators without moments, the bulk modulus was typically 6% from the measured one (167 crystals), and the shear modulus 4%, mostly too high (57)."}, "notes": ["The constants are the independent ones, in Voigt's notation, with x along a and y in the plane of a and b.", "The first three moduli are a polycrystal's, as Hill's means of Reuss's and Voigt's bounds, and they give the sound speeds and the Debye temperature. The hydrostatic bulk modulus is a single crystal's, in the limit of zero pressure. The minimum conductivity is Cahill's estimate of what vibrations alone would carry in the same solid fully disordered, at high temperature, and isn't the crystal's.", "An elastically stable crystal can still have unstable vibrations.", "The values leave out spin–orbit coupling.", "The remaining notes are on the crystal's structure and ground state.", "The gap in r²SCAN is typically 20 to 30% too narrow, by our tests."], "structure": {"cell": {"a": 7.071, "b": 8.3, "c": 9.348, "alpha": 101.89, "beta": 98.27, "gamma": 94.76}, "sites": [["Rb", "2i", 0.0564, 0.0434, 0.2056], ["Rb", "2i", 0.4406, 0.6328, 0.7095], ["H", "2i", 0.0047, 0.5579, 0.1834], ["H", "2i", 0.086, 0.8568, 0.5012], ["H", "2i", 0.0974, 0.4525, 0.3734], ["H", "2i", 0.1079, 0.3553, 0.696], ["H", "2i", 0.1781, 0.3326, 0.4739], ["H", "2i", 0.2089, 0.3654, 0.032], ["H", "2i", 0.2111, 0.6594, 0.0202], ["H", "2i", 0.2811, 0.2073, 0.9425], ["H", "2i", 0.3086, 0.642, 0.1752], ["H", "2i", 0.3329, 0.9345, 0.9133], ["H", "2i", 0.3612, 0.736, 0.41], ["H", "2i", 0.4103, 0.8862, 0.0624], ["Te", "2i", 0.368, 0.0718, 0.6105], ["O", "2i", 0.0797, 0.4648, 0.7473], ["O", "2i", 0.1486, 0.1772, 0.5803], ["O", "2i", 0.2091, 0.5877, 0.0903], ["O", "2i", 0.2142, 0.4113, 0.4147], ["O", "2i", 0.2176, 0.8497, 0.5513], ["O", "2i", 0.2157, 0.2474, 0.0266], ["O", "2i", 0.2983, 0.8649, 0.9816], ["O", "2i", 0.3812, 0.0749, 0.8107], ["O", "2i", 0.4048, 0.0526, 0.3997], ["O", "2i", 0.4578, 0.7175, 0.3448]], "relaxed_in": "r²SCAN", "starting_structure": "a calculated one from the Materials Project"}, "values": {"bulk_modulus_GPa": 28.7, "shear_modulus_GPa": 10.8, "young_modulus_GPa": 28.8, "poisson_ratio": 0.33, "elastically_stable": true, "elastic_constants_GPa": {"C11": 44.5, "C12": 18.3, "C13": 27.9, "C22": 40.2, "C23": 20.8, "C33": 44.2, "C44": 10.4, "C55": 15.6, "C66": 9.7, "C14": 0.2, "C15": 2.1, "C16": -0.3, "C24": -3.7, "C25": -2.4, "C26": -1.3, "C34": -1.2, "C35": -1.4, "C36": -0.5, "C45": 0.3, "C46": -0.5, "C56": -0.5}, "density_g_per_cm3": 2.96, "hydrostatic_bulk_modulus_GPa": 28.2, "bulk_modulus_bounds_GPa": [28.2, 29.2], "shear_modulus_bounds_GPa": [10.3, 11.3], "universal_anisotropy_index": 0.48, "bulk_over_shear_modulus": 2.66, "young_moduli_along_x_y_z_GPa": [25.1, 27.8, 23.8], "linear_compressibilities_along_x_y_z_per_TPa": [10.1, 16.6, 8.74], "longitudinal_sound_speed_km_per_s": 3.82, "transverse_sound_speed_km_per_s": 1.91, "mean_sound_speed_km_per_s": 2.14, "debye_temperature_K": 291, "minimum_lattice_thermal_conductivity_W_per_m_K": 0.88}, "ground_state": {"method": "r²SCAN", "program": "dft", "energy_above_hull_meV_per_atom": 0, "magnetic_order": "none"}, "run_times": {"this_property": ["r²SCAN relaxation in a fixed cell for the elastic constants, 13 runs (50 atoms, 45 k-points): from 16 s (1 step) to 49 s (7 steps) on 16 vCPUs (AMD EPYC), summing to 8.8 min."]}}